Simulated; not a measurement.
{"formula": "CdIn4As4Se", "space_group": "R3m", "property": "vacancy", "of": {"defect": "Cd vacancy", "charge": 0}, "method": {"name": "r²SCAN+rVV10 supercell, relaxed in a fixed cell", "program": "dft", "known_error": "In 25 pure metals the vacancy's energy was 0.3 eV from the measured one on average and up to 1.1 eV off, and five vacancies other than O's in compounds with a gap were 0.2 to 1.1 eV too low; no alloy or metallic compound was checked, and of magnetic compounds only two oxides, whose O vacancies were 0.3 and 0.9 eV too high."}, "notes": ["It is in a supercell of 70 atoms that repeats every 11.4 Å.", "In the compound the chemical potential of Cd is at most its element's, and wherever it is lower, the vacancy costs less by as much.", "This functional tends to spread holes that may really be localised, with a distortion and a deep level, and no starting structure was made to localise a single one.", "Only the neutral defect was calculated, though in a crystal with a gap a charged one may cost less."], "caution": "Some of these results are doubtful; see the notes after them.", "structure": {"cell": {"a": 4.299, "c": 52.852}, "sites": [["Cd", "3a", 0, 0, 0], ["In", "3a", 0, 0, 0.1983], ["In", "3a", 0, 0, 0.3986], ["In", "3a", 0, 0, 0.5978], ["In", "3a", 0, 0, 0.7984], ["As", "3a", 0, 0, 0.049], ["As", "3a", 0, 0, 0.2484], ["As", "3a", 0, 0, 0.4488], ["As", "3a", 0, 0, 0.8486], ["Se", "3a", 0, 0, 0.6474]], "relaxed_in": "r²SCAN+rVV10", "starting_structure": "a calculated one, made by putting other elements into a structure from the Materials Project or the Crystallography Open Database and relaxing it with the learned potential PET-OMat"}, "values": {"formation_energy_with_its_atom_put_in_its_element_eV": 2.42, "the_same_with_no_atom_moved_eV": 2.96, "element_as": "hcp Cd (space group P6_3/mmc)", "change_of_net_moment_muB": 0.0}, "ground_state": {"method": "r²SCAN+rVV10", "program": "dft", "energy_above_hull_meV_per_atom": 8, "magnetic_order": "none"}, "notes_on_the_results": {"notes": ["Relaxing moves the nearest atoms: 1 As by 0.28 Å inwards; 3 Se by 0.25 Å inwards.", "The crystal's gap in r²SCAN+rVV10 is 0.14 eV, and the vacancy leaves 2.0 holes in the valence band or near it. Electrons or holes crowd the band of so small a cell, and an estimate of that, 0.36 eV, has been taken off the energy. Even so, the vacancy's energy can lie 0.5 eV from a lone one's.", "A learned potential (PET-OMat) gave DFT its first guess, and found no other low minimum by pushing the atoms around this vacancy. Two further starting structures for DFT had a new bond between two of the vacancy's anions. Those gave no clearly lower form. Also relaxed: the same site from a starting structure with bonded anions, 0.98 eV higher (its largest move is Se's 1.48 Å and its shortest new contact is As–Se at 2.51 Å); the same site from a starting structure with bonded anions, 1.51 eV higher (its largest move is Se's 0.96 Å and its shortest new contact is Se–Se at 2.42 Å).", "The remaining notes are on the crystal's structure and ground state.", "In r²SCAN+rVV10, a gap as narrow as this crystal's is often half the real one, or less."]}, "run_times": {"this_property": ["The learned potential PET-OMat, relaxations of a supercell with a vacancy (69 atoms, 1 defect position): 34 s on 16 vCPUs (AMD EPYC).", "r²SCAN+rVV10 relaxation in a fixed cell, 4 runs (8 k-points): from 65 s (69 atoms, 4 steps) to 2.4 min (69 atoms, 10 steps) on 16 vCPUs (AMD EPYC), summing to 7.3 min.", "r²SCAN+rVV10 single point, 8 runs (69 atoms): from 58 s (8 k-points) to 4.8 min (8 k-points, spin-polarised) on 16 vCPUs (AMD EPYC), summing to 17 min.", "r²SCAN+rVV10 single point, 2 runs (10 atoms): 26 s (56 k-points) and 71 s (168 k-points) on 4 vCPUs (Intel Xeon 6975P-C).", "Together these used 6.8 vCPU-hours.", "Its runs, timed or not, include those on the perfect crystal, but not any shared ones behind its element's energy."]}}